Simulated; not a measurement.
{"formula": "BaMg2RhGa", "space_group": "P4/mmm", "property": "orbital make-up of the electronic states", "method": {"name": "r²SCAN, with Löwdin's projections of the states", "program": "our DFT code", "known_error": "In our tests on 61 crystals, our DFT code and VASP agreed within 0.05 eV on a centre and 1 point on a share nine times in ten, but another choice of orbitals often changes a share by 10 to 60% of itself, and typically moves a centre by 0.1 eV, or by 0.3 for an early metal's d and 0.7 for a metal's p."}, "notes": ["Our DFT code projects the states on free atoms' orbitals, made orthogonal by Löwdin's method, and our own script averages over energy, so counts and shares are approximate.", "A shell's centre is the mean energy of the middle 80% of its filled states, over all its element's atoms, and its marks are the means around their 10% and 90% points. Its count includes its share of the bonds, so a formally empty shell has one too.", "Energies are from the Fermi level, and states are counted down to −12 eV, or −17 for Ba 5p, Ga 4s and Ga 4p. A shell may have gaps between its marks, so its centre is a mean and needn't be a level. Weight in a distant band can pull a mark far out, and the centre too.", "Densities of states are of both spins, and are converged to about 5%, except beside narrow peaks and in dips. Those at the Fermi level are averaged over about 0.1 eV, so beside a steep edge they take in its tail.", "The rest of the states lies in shells that aren't named, such as most elements' outer s, or in no orbital, as between the atoms. Most metals' empty p shells aren't projected on, so their neighbours' counts and shares take in part of that weight.", "The empty d shell of Ba is projected on for the shares, and not for the counts.", "The d shell of Ba is wide enough to take in part of the neighbours' states, so its weight at the Fermi level can be too high.", "These states are calculated without spin–orbit coupling, which would split Ba 5p."], "caution": "The crystal's structure or ground state is in some doubt; see the notes after the results.", "values": {"filled_shells": {"Ba 5p": {"electrons_per_atom": 6.0, "centre_eV": -14.17, "lower_mark_eV": -14.3, "upper_mark_eV": -14.1}, "Rh 4d": {"electrons_per_atom": 8.8, "centre_eV": -2.59, "lower_mark_eV": -3.3, "upper_mark_eV": -1.9}, "Ga 4s": {"electrons_per_atom": 1.5, "centre_eV": -6.07, "lower_mark_eV": -7.0, "upper_mark_eV": -3.0}, "Ga 4p": {"electrons_per_atom": 2.9, "centre_eV": -2.03, "lower_mark_eV": -4.0, "upper_mark_eV": -0.4}}, "states_at_the_fermi_level_per_eV_per_atom": 0.38, "mean_states_per_eV_per_atom_in_ranges_from_the_fermi_level": {"−1.5 to 0 eV": 0.4, "−0.3 to 0 eV": 0.4, "0 to 0.3 eV": 0.42, "0 to 1.5 eV": 0.43}, "shares_at_the_fermi_level_percent": {"Ba 5d": 42, "Ga 4p": 20, "Rh 4d": 16, "the rest": 22}, "states_at_the_fermi_level_per_eV_per_atom_of_its_element": {"Ba 5d": 0.8, "Rh 4d": 0.3, "Ga 4s": 0.006, "Ga 4p": 0.38}}, "structure": {"cell": {"a": 5.066, "c": 4.868}, "sites": [["Ba", "1a", 0, 0, 0], ["Mg", "2e", 0, 0.5, 0.5], ["Rh", "1d", 0.5, 0.5, 0.5], ["Ga", "1c", 0.5, 0.5, 0]], "relaxed_in": "r²SCAN", "starting_structure": "a calculated one from the Alexandria database"}, "ground_state": {"method": "r²SCAN", "program": "our DFT code", "energy_above_hull_meV_per_atom": 12, "magnetic_order": "ferromagnetic", "kind_of_order_is_decided_in_this_method": false}, "notes_on_the_results": {"notes": ["Within 1.5 eV of the Fermi level the density of states, per eV and atom and averaged over about 0.1 eV, is highest (0.60) at +0.45 eV. Within 1.5 eV of the Fermi level it is lowest (0.26) at +0.85 eV.", "The remaining notes are on the crystal's structure and ground state.", "The magnetic order is undecided, since a rougher run with opposed spins, which are slight within the atomic spheres, ended near or below parallel spins and wasn't followed up. DFT often gives a metal weak moments that the real one lacks, so this one's may not be real."]}, "run_times": {"this_property": ["Our DFT code, r²SCAN single point with density of states, 2 runs (5 atoms, 7×7×7 k-mesh, 2,366-point k-mesh for the density of states, spin-polarised): 18 to 21 s each on 16 vCPUs (AMD EPYC).", "Of these, the runs added for the analysis of the shells (methods run: r²SCAN) used 5.6 vCPU-minutes.", "Of these, the runs added for the analysis of the Fermi level (methods run: r²SCAN) used 4.8 vCPU-minutes.", "A calculation may also rest on runs that weren't added for it."]}}